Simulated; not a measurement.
{"series": "Ions by the loss of Cl from BFₙCl, in the gas", "what_changes": "the number of F ligands, n", "about": "These values are gathered from the members' own records, and the series may have further members that aren't given here. A pair of members is compared in the methods that have both. The methods disagree on it if two put it in opposite orders, each by more than any stated margin, and it's otherwise too close to tell if one is within that margin. Signs are counted likewise. A percentage is null where the mean size is within the margin. Agreement between methods doesn't show that they're right.", "quantities": [{"quantity": "the threshold at 0 K of dissociative attachment, with the electron on what is lost, in eV", "methods_and_checks": ["A threshold is the least energy that an electron has to bring for the parts at rest, with no barrier or resonance calculated, and a negative one means that the step gives out energy. Single points in PySCF, in a triple-zeta basis with diffuse functions (quadruple zeta for CCSD(T)), on ωB97X-D3(BJ) structures, with a shared spin–orbit shift and, unless the value is vertical, zero-point energy. A member may never have been made. Each ion has the lowest form that any start reached. Other isomers weren't searched for, and may lie lower. Thresholds of attachment aren't checked against measurements."], "members": [{"member": "e⁻ + BCl → B + Cl⁻", "ωB97M-V": 1.75, "PBE0-D3(BJ)": 1.73, "r²SCAN-D4": 1.68, "B2GP-PLYP-D3(BJ)": 1.62, "CCSD(T)": 1.68}, {"member": "e⁻ + BFCl → BF + Cl⁻", "ωB97M-V": -0.83, "PBE0-D3(BJ)": -0.36, "r²SCAN-D4": -0.27, "B2GP-PLYP-D3(BJ)": -0.62, "CCSD(T)": -0.82}, {"member": "e⁻ + BF2Cl → BF2 + Cl⁻", "ωB97M-V": 1.73, "PBE0-D3(BJ)": 1.64, "r²SCAN-D4": 1.55, "B2GP-PLYP-D3(BJ)": 1.63, "CCSD(T)": 1.69}], "agreement": {"margin": 0.05, "all methods": {"on_each_member's_sign": {"agree": 3, "disagree": 0}, "on_each_pair's_order": {"agree": 2, "disagree": 0, "too_close_to_tell": 1}}, "PBE0-D3(BJ) against ωB97M-V": {"on_each_member's_sign": {"agree": 3, "disagree": 0}, "on_each_pair's_order": {"agree": 2, "disagree": 0, "too_close_to_tell": 1}, "mean_difference": 0.12, "mean_absolute_difference_as_percent_of_the_mean_size": 13.5, "mean_absolute_difference_in_changes_between_members_as_percent_of_their_mean_size": 21.7}, "r²SCAN-D4 against ωB97M-V": {"on_each_member's_sign": {"agree": 3, "disagree": 0}, "on_each_pair's_order": {"agree": 2, "disagree": 0, "too_close_to_tell": 1}, "mean_difference": 0.103, "mean_absolute_difference_as_percent_of_the_mean_size": 18.8, "mean_absolute_difference_in_changes_between_members_as_percent_of_their_mean_size": 28.7}, "B2GP-PLYP-D3(BJ) against ωB97M-V": {"on_each_member's_sign": {"agree": 3, "disagree": 0}, "on_each_pair's_order": {"agree": 2, "disagree": 0, "too_close_to_tell": 1}, "mean_difference": -0.00667, "mean_absolute_difference_as_percent_of_the_mean_size": 10.2, "mean_absolute_difference_in_changes_between_members_as_percent_of_their_mean_size": 13.2}, "CCSD(T) against ωB97M-V": {"on_each_member's_sign": {"agree": 3, "disagree": 0}, "on_each_pair's_order": {"agree": 2, "disagree": 0, "too_close_to_tell": 1}, "mean_difference": -0.0333, "mean_absolute_difference_as_percent_of_the_mean_size": 2.8, "mean_absolute_difference_in_changes_between_members_as_percent_of_their_mean_size": 3.1}}}, {"quantity": "the threshold at 0 K of dissociative ionisation, in eV", "methods_and_checks": ["A threshold is the least energy that an electron has to bring for the parts at rest, with no barrier or resonance calculated, and a negative one means that the step gives out energy. Single points in PySCF, in a triple-zeta basis with diffuse functions (quadruple zeta for CCSD(T)), on ωB97X-D3(BJ) structures, with a shared spin–orbit shift and, unless the value is vertical, zero-point energy. A member may never have been made. Each ion has the lowest form that any start reached. Other isomers weren't searched for, and may lie lower. The check that follows covers only the members that are marked as within it. On 16 measured thresholds of dissociative ionisation (of halomethanes, three hydrides and three carbonyls), ωB97M-V is off by a mean of 0.25 eV (2.1%), which passes the limit of 3% that was set beforehand, as do its trends."], "members": [{"member": "e⁻ + BCl → B⁺ + Cl + 2 e⁻", "ωB97M-V": 13.59, "PBE0-D3(BJ)": 13.89, "r²SCAN-D4": 14.02, "B2GP-PLYP-D3(BJ)": 13.59, "CCSD(T)": 13.44}, {"member": "e⁻ + BFCl → BF⁺ + Cl + 2 e⁻", "ωB97M-V": 13.84, "PBE0-D3(BJ)": 14.0, "r²SCAN-D4": 13.99, "B2GP-PLYP-D3(BJ)": 13.77, "CCSD(T)": 13.81}], "agreement": {"margin": 0.05, "all methods": {"on_each_member's_sign": {"agree": 2, "disagree": 0}, "on_each_pair's_order": {"agree": 0, "disagree": 0, "too_close_to_tell": 1}}, "PBE0-D3(BJ) against ωB97M-V": {"on_each_member's_sign": {"agree": 2, "disagree": 0}, "on_each_pair's_order": {"agree": 1, "disagree": 0}, "mean_difference": 0.23, "mean_absolute_difference_as_percent_of_the_mean_size": 1.7, "mean_absolute_difference_in_changes_between_members_as_percent_of_their_mean_size": 56.0}, "r²SCAN-D4 against ωB97M-V": {"on_each_member's_sign": {"agree": 2, "disagree": 0}, "on_each_pair's_order": {"agree": 0, "disagree": 0, "too_close_to_tell": 1}, "mean_difference": 0.29, "mean_absolute_difference_as_percent_of_the_mean_size": 2.1, "mean_absolute_difference_in_changes_between_members_as_percent_of_their_mean_size": 112.0}, "B2GP-PLYP-D3(BJ) against ωB97M-V": {"on_each_member's_sign": {"agree": 2, "disagree": 0}, "on_each_pair's_order": {"agree": 1, "disagree": 0}, "mean_difference": -0.035, "mean_absolute_difference_as_percent_of_the_mean_size": 0.3, "mean_absolute_difference_in_changes_between_members_as_percent_of_their_mean_size": 28.0}, "CCSD(T) against ωB97M-V": {"on_each_member's_sign": {"agree": 2, "disagree": 0}, "on_each_pair's_order": {"agree": 1, "disagree": 0}, "mean_difference": -0.09, "mean_absolute_difference_as_percent_of_the_mean_size": 0.7, "mean_absolute_difference_in_changes_between_members_as_percent_of_their_mean_size": 48.0}}}]}